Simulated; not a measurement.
{"formula": "Sr2Mn2O5", "space_group": "Pbam", "property": "relaxed structure and formation energy", "method": {"name": "r²SCAN+U (U = 1.7 eV on Mn)", "program": "dft", "known_error": "On oxides and halides with a U in our tests, it missed measured formation enthalpies by 0.03 eV per atom and volumes by 1% on average. Its competing phases and elements may have used any of our builds. Put on one zero, their energies agreed within 0.13 meV per atom in nine of ten, but about one magnetic run in fifty ended in another state."}, "notes": ["A learned potential took the relaxation's first steps, and DFT finished it. No distortion of lower symmetry was looked for, except any that an order of spins or orbitals brings, so the crystal may be unstable against one.", "The hull is built from a list of measured and predicted phases of these elements, in the same method. Most of those were relaxed by a learned potential and then loosely by DFT, which in a few left the potential's cell as it was.", "The energies of the metals with a U, and of O₂, F₂ and Cl₂, each have a shift that is fitted to measured formation enthalpies.", "A label such as O1 counts that element's sites, in the structure's order.", "The formation energy is relative to fcc Sr (ferromagnetic in r²SCAN, unlike the real metal; the moments lower that metal by about 8 meV per Sr atom), Mn's fitted energy and O₂'s fitted energy.", "Its gap is called direct or indirect in the zone of the magnetic cell, which is twice as large as the crystal's primitive cell and folds its bands.", "In our tests on oxides, the gap in r²SCAN with a U missed measured ones by 0.5 eV on average, and was about as often too wide as too narrow.", "r²SCAN+U can choose the wrong magnetic order, or give one to a crystal that really has none."], "caution": "Some of these results are doubtful; see the notes after them.", "structure": {"cell": {"a": 5.519, "b": 10.772, "c": 3.815}, "sites": [["Sr", "4g", 0.2106, 0.1358, 0], ["Mn", "4h", 0.237, 0.3792, 0.5], ["O", "2b", 0, 0, 0.5], ["O", "4g", 0.2112, 0.3961, 0], ["O", "4h", 0.0318, 0.7275, 0.5]], "relaxed_in": "r²SCAN+U (U = 1.7 eV on Mn)", "before_relaxation": {"source": "a measured one from the Crystallography Open Database", "space_group": "Pbam", "cell": {"a": 5.523, "b": 10.761, "c": 3.811}, "sites": [["Sr", "4g", 0.2153, 0.1369, 0], ["Mn", "4h", 0.2417, 0.3764, 0.5], ["O", "2b", 0, 0, 0.5], ["O", "4g", 0.221, 0.4088, 0], ["O", "4h", 0.053, 0.7259, 0.5]]}}, "values": {"formation_energy_eV_per_atom": -2.611, "energy_above_hull_meV_per_atom": 0, "band_gap_eV": 1.97, "gap_is_direct": true, "least_direct_gap_eV": 1.97, "density_g_per_cm3": 5.35, "volume_Å3_per_atom": 12.6, "magnetic_order": "antiferromagnetic", "kind_of_order_is_decided_in_this_method": true, "net_moment_μB_per_formula_unit": 0.0, "dimensions_of_bonding": 3, "is_polar": false, "nearest_neighbours_Å": {"Mn–O": 1.88, "Sr–O": 2.58}, "neighbours": {"Sr": "10 O at 2.58 to 2.80 Å", "Mn": "5 O at 1.88 to 2.07 Å [MnO₅ square pyramid]", "O1": "2 Mn at 1.95 Å (180° apart) and 4 Sr at 2.67 Å", "O2": "2 Mn at 1.92 Å (166° apart) and 4 Sr (1 at 2.62, 2 at 2.78 and 1 at 2.80 Å)", "O3": "2 Mn at 1.88 and 2.07 Å (166° apart) and 4 Sr (2 at 2.58 and 2 at 2.76 Å)"}, "shortest_distances_of_other_pairs_Å": {"Sr–Mn": 3.24, "Mn–Mn": 3.69, "Sr–Sr": 3.7}, "lowest_mixture_of_other_formulas": [{"formula": "Sr5Mn5O13", "space_group": "P4/m", "share_of_atoms": 0.639, "formation_energy_eV_per_atom": -2.593, "structure_is_from": "the Materials Project"}, {"formula": "Sr3Mn2O6", "space_group": "R-3c", "share_of_atoms": 0.306, "formation_energy_eV_per_atom": -2.7, "structure_is_by_analogy": true}, {"formula": "MnO", "space_group": "Fm-3m", "share_of_atoms": 0.056, "formation_energy_eV_per_atom": -1.97, "structure_is_from": "the Materials Project"}], "energy_above_that_mixture_meV_per_atom": -20}, "measured": ["Measured at an unlisted temperature: a = 5.523 Å, b = 10.761 Å and c = 3.811 Å (Caignaert et al., Materials Research Bulletin, 1985; COD 1001352). The relaxed volume is 0.1% larger. In the measured cell, the relaxed fractional coordinates put every atom within 0.15 Å of its measured place.", "The measured magnetic order is antiferromagnetic, in a pattern doubling the 3.8 Å axis, at 20 K, by neutron diffraction, on a powder (Mori et al., Journal of Alloys and Compounds, 2000).", "The measured ordered moment of its Mn atoms is 3.44 μB, at 20 K, by neutron diffraction, on a powder (Mori et al., Journal of Alloys and Compounds, 2000).", "The measured Néel temperature is 375 K, by neutron diffraction, on a powder (Mori et al., Journal of Alloys and Compounds, 2000).", "The measured direction of the moments is along the 10.8 Å axis, at 20 K, by neutron diffraction, on a powder (Mori et al., Journal of Alloys and Compounds, 2000).", "A real order can be non-collinear, or repeat over a longer distance than any of the few arrangements that are calculated.", "An ordered moment that is measured by neutrons includes the orbital part, and in an antiferromagnet is lowered by zero-point fluctuations of the spins, while a calculated one is the spin within a sphere.", "Measured: volume 12.58 Å³/atom (diffraction)."], "notes_on_the_results": {"notes": ["Through its 10 O, Sr shares faces with 5 Sr and 4 Mn, edges with 1 Sr and 4 Mn, and corners with 10 Sr. Through its 5 O, Mn shares faces with 4 Sr, edges with 4 Sr, and corners with 5 Mn (Mn–O–Mn 166 to 180°).", "Another structure of this formula, one from the Materials Project in space group Ima2, lies 50 meV per atom above the crystal.", "The relaxed crystal is itself among the listed phases, one from the Materials Project, and the Materials Project or the COD lists a sample in its space group.", "Occupations of the d shells' natural orbitals, out of 1 for each spin, with U = 1.7 eV on Mn: Mn, majority 1.00, 0.99 × 2, 0.94, 0.48 and minority 0.25, 0.14, 0.12, 0.10 × 2.", "The electrons with a U may settle in several states, and this is the lowest that a search found in this cell."]}, "run_times": {"relaxation_and_ground_state": ["r²SCAN+U single point, 9 runs (spin-polarised): from 14 s (36 atoms, 12 k-points, light settings) to 32 s (18 atoms, 80 k-points, light settings) on 4 vCPUs (AMD EPYC), summing to 3.2 min.", "r²SCAN+U single point, 14 runs (spin-polarised): from 9 s (18 atoms, 80 k-points, light settings) to 26 s (36 atoms, 96 k-points) on 16 vCPUs (AMD EPYC), summing to 3.4 min.", "r²SCAN+U search for the lowest filling of the orbitals, 2 runs (spin-polarised, light settings): 12 s (36 atoms, 8 k-points) and 37 s (18 atoms, 18 k-points) on 4 vCPUs (AMD EPYC).", "r²SCAN+U relaxation, 4 runs (spin-polarised): from 17 s (18 atoms, 80 k-points, 7 steps) to 26 s (36 atoms, 24 k-points, 6 steps) on 16 vCPUs (AMD EPYC), summing to 85 s.", "r²SCAN+U single point with band energies, 4 runs (36 atoms, 96 k-points, spin-polarised): from 18 s (bands at 7 k-points) to 37 s (bands at 58 k-points) on 16 vCPUs (AMD EPYC), summing to 99 s.", "Together these used 2.0 vCPU-hours."]}}